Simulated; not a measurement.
{"material": "amorphous HfAl₂O₅", "defect": "P in place of Al", "method": "These results are calculated by density functional theory, in the hybrid HSE06 unless a key names another functional. The film is modelled by 6 periodic cells, with no surface, which were chosen from 8 for a low energy and a wide gap. First the learned potential PET-MAD-S 1.6 quenched them from the melt at about 70 K/ps, with springs to keep hot anions from pairing. r²SCAN then aged each by keeping whichever of over 100 local disturbances lowered it, and r²SCAN+rVV10 relaxed it to zero stress. Plain r²SCAN then relaxed its atoms once more. Each site is a random Al atom of a cell. The film only relaxes about the defect, and isn't melted or annealed with it, so an impurity that was there during growth may be bonded otherwise. Our plane-wave PAW DFT code relaxed each charge at fixed volume and spin, first in r²SCAN (500 eV) from distorted starts and from the neighbouring charges' structures, and then in HSE06 (450 eV) from the best of those, at the k-point (¼, ¼, ¼), with Γ too for the band edges. Spin–orbit coupling and zero-point motion are left out. Charged cells have Kumagai and Oba's correction, and vertical levels that of Gake et al., both in our own code, with the film's dielectric constants from perturbation theory in r²SCAN, at Γ in one to three of its cells.", "known_error": "In our tests, mostly on vacancies, H and main-group guests in oxides and nitrides, a site's thermodynamic level in HSE06 moved by 0.05 eV in VASP at the same structures (root mean square), by 0.2 in a cell four times as large, and by 0.2 with 60% more starts, which moved a mean of six sites by 0.1. Most hardly moved, and a few by 1 eV or more. Those starts moved HSE06's vertical levels by 0.4 eV, and formation energies in both HSE06 and r²SCAN by 0.2, apart from two sites in Si₃N₄. Where we compared them, HSE06's gaps of such cells lay from about 1.5 eV under measured ones (SiO₂ and AlN) to about 1 over (Nb₂O₅), so whether a level near an edge is in a real film's gap isn't settled.", "check_against_measurements": "In HSE06, eleven vertical levels in amorphous oxides were 0.9 eV from measured absorption, photoemission and detrapping energies (root mean square), which misses our bar of 0.6, though an absorption also has the attraction that these leave out. The error in a change was 1.2 eV, against 2.1 for predicting none. HSE06's thermodynamic levels in two silicate glasses failed against redox potentials in melts: under 80% of pairs were in order, and changes were worse than predicting none. A melt compensates each charge and these cells don't, and the errors follow the defect's charge, by about 1 eV for each unit.", "definitions": "A level is the Fermi level at which two relaxed charges are equal in energy, whatever barrier lies between them. A vertical level keeps the atoms of its first charge, and has no attraction between electron and hole. Each method's edges are its own highest filled and lowest empty levels of the same cell with nothing added. They can be tail states, and they and the film's own traps can lie on the miscoordinated atoms that a fast quench leaves. U is the level at which a charge gains an electron less that at which it loses one. It is given only at sites where every carrier is on or beside the defect, and the spin on the P changes in both steps with no bond between anions made or broken, so its mean needn't be the difference of the mean levels. A carrier counts as spread if under about half of it lies in a sphere of 15 atoms' volume. So small a cell can't hold a shallow, hydrogen-like state. A state with no unpaired electron is spin-restricted. Each method has its own state of each charge, which is the lowest that it found, except that one with a spread carrier has to be 0.7 eV lower to count, and one with a carrier trapped elsewhere 0.5 eV. Charges that weren't tried can be lower, as the film itself can trap further carriers. A bond is any contact within 0.45 Å of the covalent radii's sum that no third atom bridges at over 80°. Formation energies have the Fermi level at the method's own valence edge, and exchange atoms with black P and fcc Al. They leave out what the glass itself gained, where undoing the defect shows a gain. If the P held all the change, its formal valence would be the charge plus 3.", "charges_tried": ["+2", "+1", "0", "−1"], "sites": 6, "levels": [{"charges": "+2/+1", "above_valence_edge_in_hse06_ev": {"mean": 4.51, "standard_deviation": 0.31, "sites": 6}, "below_conduction_edge_in_hse06_ev": {"mean": 1.22, "standard_deviation": 0.24, "sites": 6}, "above_valence_edge_by_site_in_hse06_ev": [5.01, 4.33, 4.77, 4.17, 4.39, 4.41], "above_valence_edge_where_all_carriers_are_on_or_beside_the_defect_in_hse06_ev": {"mean": 4.58, "standard_deviation": 0.3, "sites": 5}, "above_valence_edge_in_r2scan_ev": {"mean": 3.56, "standard_deviation": 0.3, "sites": 6}, "notes_on_hse06": ["At 1 of the 6 sites a carrier lies mainly on the film's atoms beyond the defect's first neighbours at charge +1, in a trap that the film has anyway or that the defect made."]}, {"charges": "+1/0", "above_valence_edge_in_hse06_ev": {"mean": 2.58, "standard_deviation": 0.36, "sites": 6}, "below_conduction_edge_in_hse06_ev": {"mean": 3.15, "standard_deviation": 0.4, "sites": 6}, "above_valence_edge_by_site_in_hse06_ev": [2.69, 2.51, 1.98, 2.82, 3.02, 2.47], "above_valence_edge_where_all_carriers_are_on_or_beside_the_defect_in_hse06_ev": {"mean": 2.53, "standard_deviation": 0.38, "sites": 5}, "above_valence_edge_in_r2scan_ev": {"mean": 1.77, "standard_deviation": 0.37, "sites": 6}, "notes_on_hse06": ["At 1 of the 6 sites a carrier lies mainly on the film's atoms beyond the defect's first neighbours at charge +1, in a trap that the film has anyway or that the defect made."]}, {"charges": "0/−1", "above_valence_edge_in_hse06_ev": {"mean": 5.16, "standard_deviation": 0.33, "sites": 6}, "below_conduction_edge_in_hse06_ev": {"mean": 0.57, "standard_deviation": 0.34, "sites": 6}, "above_valence_edge_by_site_in_hse06_ev": [5.58, 4.66, 5.33, 5.28, 5.23, 4.88], "above_valence_edge_in_r2scan_ev": {"mean": 4.16, "standard_deviation": 0.32, "sites": 6}}, {"charges": "+2/0", "above_valence_edge_in_hse06_ev": {"mean": 3.55, "standard_deviation": 0.19, "sites": 6}, "below_conduction_edge_in_hse06_ev": {"mean": 2.18, "standard_deviation": 0.18, "sites": 6}, "above_valence_edge_by_site_in_hse06_ev": [3.85, 3.42, 3.37, 3.49, 3.71, 3.44], "above_valence_edge_in_r2scan_ev": {"mean": 2.66, "standard_deviation": 0.18, "sites": 6}}], "vertical_levels": [{"from_charge": "+1", "to_charge": "+2", "above_valence_edge_in_hse06_ev": {"mean": 1.19, "standard_deviation": 0.44, "sites": 5}, "below_conduction_edge_in_hse06_ev": {"mean": 4.58, "standard_deviation": 0.54, "sites": 5}, "above_valence_edge_by_site_in_hse06_ev": [0.96, 0.82, 1.95, null, 1.03, 1.19], "notes_on_hse06": ["At 1 of the 6 sites there is no value, as a carrier lay away from the defect, the orbital nearest the gap wasn't the defect's, the changed state wasn't found on it, or a calculation failed. The mean leaves such sites out."]}, {"from_charge": "+1", "to_charge": "0", "above_valence_edge_in_hse06_ev": {"mean": 5.08, "standard_deviation": 0.38, "sites": 5}, "below_conduction_edge_in_hse06_ev": {"mean": 0.68, "standard_deviation": 0.48, "sites": 5}, "above_valence_edge_by_site_in_hse06_ev": [4.97, 4.54, 5.59, null, 5.23, 5.09], "notes_on_hse06": ["At 1 of the 6 sites there is no value, as a carrier lay away from the defect, the orbital nearest the gap wasn't the defect's, the changed state wasn't found on it, or a calculation failed. The mean leaves such sites out."]}, {"from_charge": "0", "to_charge": "+1", "above_valence_edge_in_hse06_ev": {"mean": 0.33, "standard_deviation": 0.36, "sites": 6}, "below_conduction_edge_in_hse06_ev": {"mean": 5.4, "standard_deviation": 0.24, "sites": 6}, "above_valence_edge_by_site_in_hse06_ev": [0.85, 0.57, 0.33, -0.17, 0.08, 0.31], "notes_on_hse06": ["At 1 of the 6 sites it lies within the valence band."]}, {"from_charge": "−1", "to_charge": "0", "above_valence_edge_in_hse06_ev": {"mean": 2.18, "standard_deviation": 0.33, "sites": 6}, "below_conduction_edge_in_hse06_ev": {"mean": 3.55, "standard_deviation": 0.36, "sites": 6}, "above_valence_edge_by_site_in_hse06_ev": [2.44, 2.14, 2.05, 2.69, 1.96, 1.8]}], "u_by_charge_in_hse06_ev": {"+1": {"mean": -2.04, "standard_deviation": 0.53, "sites": 5}, "0": {"mean": 2.6, "standard_deviation": 0.51, "sites": 5}}, "states_in_hse06": [{"charge": "+2", "sites_where_it_is_the_lowest_of_the_charges_tried_somewhere_in_the_gap": 6, "sites_by_unpaired_electrons": {"0": 6}, "bonds_of_the_added_P": {"O": {"mean_number": 4.3, "mean_length_angstrom": 1.58}}, "formation_energy_in_r2scan_ev": {"mean": -0.52, "standard_deviation": 0.4, "sites": 6}}, {"charge": "+1", "sites_by_where_its_carriers_lie": {"on or beside the defect": 5, "some trapped elsewhere in the film": 1}, "sites_where_it_is_the_lowest_of_the_charges_tried_somewhere_in_the_gap": 0, "sites_by_unpaired_electrons": {"1": 6}, "sites_by_element_with_most_spin": {"P": 5, "Hf": 1}, "the_guests_spin_and_bonds_are_of": "the 5 of these sites with no carrier elsewhere", "spin_on_the_added_P_where_the_state_has_unpaired_electrons": {"mean": 0.48, "standard_deviation": 0.03, "sites": 5}, "bonds_of_the_added_P": {"O": {"mean_number": 3.8, "mean_length_angstrom": 1.65}}, "formation_energy_in_r2scan_ev": {"mean": 3.04, "standard_deviation": 0.33, "sites": 6}}, {"charge": "0", "sites_by_where_its_carriers_lie": {"on or beside the defect": 6}, "sites_where_it_is_the_lowest_of_the_charges_tried_somewhere_in_the_gap": 6, "sites_by_unpaired_electrons": {"0": 6}, "bonds_of_the_added_P": {"O": {"mean_number": 3.0, "mean_length_angstrom": 1.62}, "Hf": {"mean_number": 0.5, "mean_length_angstrom": 2.81}}, "formation_energy_in_r2scan_ev": {"mean": 4.81, "standard_deviation": 0.19, "sites": 6}}, {"charge": "−1", "sites_by_where_its_carriers_lie": {"on or beside the defect": 6}, "sites_where_it_is_the_lowest_of_the_charges_tried_somewhere_in_the_gap": 6, "sites_by_unpaired_electrons": {"1": 6}, "sites_by_element_with_most_spin": {"P": 6}, "spin_on_the_added_P_where_the_state_has_unpaired_electrons": {"mean": 0.59, "standard_deviation": 0.04, "sites": 6}, "bonds_of_the_added_P": {"O": {"mean_number": 2.0, "mean_length_angstrom": 1.62}, "Al": {"mean_number": 0.3, "mean_length_angstrom": 2.6}, "Hf": {"mean_number": 0.3, "mean_length_angstrom": 2.93}}, "formation_energy_in_r2scan_ev": {"mean": 8.96, "standard_deviation": 0.28, "sites": 6}}], "film": {"cells": 6, "atoms_in_a_cell": {"Al": 28, "Hf": 14, "O": 70}, "atoms_of_all_its_cells_by_number_of_bonds_in_r2scan": {"Al": {"4": 67, "5": 84, "6": 17}, "Hf": {"5": 4, "6": 35, "7": 39, "8": 6}, "O": {"2": 12, "3": 315, "4": 93}}, "density_in_r2scan_rvv10_g_per_cm3": 5.79, "static_dielectric_constant_in_r2scan": 13.41, "electronic_dielectric_constant_in_r2scan": 3.41, "gap_in_hse06_ev": 5.73, "gap_in_r2scan_ev": 4.59, "cells_found_to_trap_one_hole_stably_with_nothing_added_in_hse06": "6 of 6", "level_of_that_hole_above_valence_edge_in_hse06_ev": {"mean": 0.83, "standard_deviation": 0.22, "sites": 6}, "cells_found_to_trap_one_electron_stably_with_nothing_added_in_hse06": "6 of 6", "level_of_that_electron_above_valence_edge_in_hse06_ev": {"mean": 5.22, "standard_deviation": 0.3, "sites": 6}}, "run_times": ["a batch of r²SCAN relaxations in our DFT code, 145 runs (112 atoms): 14 to 2,666 s each on 16 vCPUs (AMD EPYC).", "a batch of r²SCAN single points in our DFT code, 6 runs (112 atoms): 10 to 14 s each on 16 vCPUs (AMD EPYC).", "a batch of HSE06 relaxations in our DFT code, 38 runs (112 atoms): 97 to 834 s each on 16 vCPUs (AMD EPYC).", "a batch of HSE06 single points in our DFT code, 12 runs (112 atoms): 27 to 743 s each on 16 vCPUs (AMD EPYC)."]}